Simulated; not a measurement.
{"material": "I-4 Ni₃P(110) on I4₁/amd Mo₂N(001)", "family": "joints between two conductors", "design": {"substrate": "Mo2N", "film": "Ni3P", "fit": 1}, "method": "One abrupt interface between two stoichiometric slabs in vacuum, at 0 K, with the film strained to the substrate. Each crystal was relaxed beforehand in r²SCAN+rVV10 in VASP. The learned potential PET-MAD ranked its faces and endings, and with D3 chose the arrangement, and but for a ferromagnet set the film's thinning and inner displacements and each slab's far face, which DFT holds as they are. r²SCAN+rVV10 in our DFT code (PAW, 480 eV, dipole correction) relaxed up to 6 Å on each side of the interface, and the same atoms of each slab alone, for up to three pairs of endings. The values are those of the pair with the highest work of separation less what its two cuts cost in the potential.", "check_against_measurements": {"summary": "The works were compared with published values for 30 pairs. The 6 pairs of solid elements, whose values rest on estimated surface energies, were 0.27 J/m² off (root mean square), but the 24 of a metal on a carbide, nitride or boride, mostly measured as liquid drops and then raised by 28% (the median by which the solid metals' calculated surface energies exceed their liquids' measured surface tensions), were 1.3 J/m² too high on average, and their differences hardly beat predicting none (1.15 against 1.26 J/m²). The work functions of 41 faces, nearly all of elements, were 0.31 eV off, and 0.11 eV too low on average. Works between other compounds, and the distance, are unchecked. About a fifth of the library was added after this comparison: most of its magnets, ordered alloys and semimetals, every crystal of over 24 atoms, and those with Pr, Nd or a noble gas.", "properties": {"work of separation": {"bar": "missed, with an error in a change of 1.18 J/m², against a bar of 0.45 and 1.44 for predicting no change", "least_change_taken_as_resolved": "1.45 J/m²"}, "contact potential": {"bar": "missed, with an error in a change of 0.41 eV, against a bar of 0.30 and 0.82 for predicting no change", "least_change_taken_as_resolved": "0.45 eV"}}}, "warnings": ["Nothing tests whether the two crystals would react, or whether this interface could be grown. Other faces, endings or oxygen contents can give very different values."], "substrate": {"formula": "Mo2N", "space_group": "I4_1/amd", "lattice_lengths_A": [4.255, 4.255, 7.913], "face": "(001)", "cells_in_the_ending": 1, "outer_planes_before_relaxing": "Mo₂N, Mo₂N at 2.1 Å", "bare_work_function_eV": 3.76}, "film": {"formula": "Ni3P", "space_group": "I-4", "lattice_lengths_A": [8.844, 8.844, 4.317], "face": "(110)", "cells_in_the_ending": 1, "outer_planes_before_relaxing": "Ni₂, NiP at 0.4 Å, P at 1.0 Å, Ni at 1.3 Å", "bare_work_function_eV": 4.89}, "fit": "2 cells of Ni₃P(110) on 3 of Mo₂N(001), with [001] along [100], in 54.3 Å² and 118 atoms; the film is strained by +2.1% and −1.4% in the plane and +0.1% along its normal", "values": {"work_of_separation_J_per_m2": 3.31, "shortest_distance_across_A": 1.97, "contact_potential_eV": 1.13}, "standard_errors": {}, "definitions": {"work_of_separation_J_per_m2": "The energy to part the interface into two relaxed slabs, with the film still strained.", "shortest_distance_across_A": "The shortest distance between an atom of the substrate and one of the film.", "contact_potential_eV": "The film's work function less the substrate's, on the bare faces that join."}, "search": ["the learned potential PET-MAD, with D3's dispersion, relaxed 32 placings, and has a work of separation of 3.61 J/m² for this one", "Mo₂N ends, before relaxing and in one cell of its face, in Mo₂N, Mo₂N at 2.1 Å", "Ni₃P ends, before relaxing and in one cell of its face, in Ni₂, NiP at 0.4 Å, P at 1.0 Å, Ni at 1.3 Å"], "other_endings": [], "bonding": "shortest distance across 1.97 Å (Ni–N, the film's atom first); contacts within 1.17 times their covalent radii and 0.7 Å of both atoms' shortest: Ni–N 5.5 per nm² at 1.97–2.00 Å, Ni–Mo 29.5 per nm² at 2.47–3.12 Å, P–Mo 7.4 per nm² at 2.53–2.74 Å", "structure": {"cell_A": [[4.255, 0.0, 0.0], [0.0, 12.766, 0.0], [0.0, 0.0, 36.0]], "symbols": "Mo N Mo Mo N Mo Mo N Mo Mo N Mo Mo N Mo Mo N Mo Mo N Mo Mo N Mo Mo N Mo Mo N Mo Mo N Mo Mo N Mo Mo N Mo Mo N Mo Mo N Mo Mo N Mo Mo N Mo Mo N Mo Ni Ni P Ni P Ni Ni Ni Ni Ni Ni P Ni P Ni Ni Ni Ni P Ni P Ni Ni Ni Ni Ni Ni P Ni P Ni Ni Ni Ni P Ni P Ni Ni Ni Ni Ni Ni P Ni P Ni Ni Ni Ni P Ni P Ni Ni Ni Ni Ni Ni P Ni P Ni Ni", "substrate_atoms": 54, "positions_from_the_learned_potential_A": [[2.1, 2.26, 6.87], [4.23, 2.05, 6.58], [4.24, 4.22, 6.92], [2.1, 0.01, 8.63], [2.09, 2.11, 8.87], [4.23, 2.08, 8.75], [4.22, 0.02, 10.67], [2.08, 0.0, 10.76], [2.14, 2.13, 10.94], [4.23, 2.13, 12.57], [0.09, 12.76, 12.76], [2.18, 4.23, 12.83], [2.18, 2.12, 14.7], [0.11, 2.12, 14.65], [4.23, 4.24, 14.87], [2.19, 12.76, 16.71], [2.05, 2.12, 16.78], [4.08, 2.09, 16.69], [2.1, 6.51, 6.87], [4.23, 6.31, 6.58], [4.24, 8.48, 6.92], [2.1, 4.26, 8.63], [2.09, 6.36, 8.87], [4.23, 6.33, 8.75], [4.22, 4.28, 10.67], [2.08, 4.26, 10.76], [2.14, 6.39, 10.94], [4.25, 6.38, 12.55], [0.09, 4.25, 12.76], [2.19, 8.5, 12.82], [2.19, 6.39, 14.74], [0.08, 6.38, 14.6], [4.21, 8.51, 14.87], [2.19, 4.24, 16.63], [2.04, 6.39, 16.81], [4.18, 6.41, 16.67], [2.1, 10.77, 6.87], [4.23, 10.56, 6.58], [4.24, 12.73, 6.92], [2.1, 8.52, 8.63], [2.09, 10.62, 8.87], [4.23, 10.59, 8.75], [4.22, 8.53, 10.67], [2.08, 8.51, 10.76], [2.14, 10.64, 10.94], [4.25, 10.64, 12.54], [0.09, 8.51, 12.76], [2.18, 0.01, 12.83], [2.2, 10.65, 14.73], [0.08, 10.64, 14.58], [4.23, 12.76, 14.88], [2.06, 8.5, 16.64], [2.05, 10.62, 16.78], [4.2, 10.64, 16.66], [2.62, 0.17, 29.42], [3.58, 2.65, 29.41], [0.48, 0.84, 29.25], [2.54, 5.01, 29.17], [0.41, 4.43, 28.88], [1.52, 2.59, 28.36], [1.42, 12.75, 27.36], [3.53, 1.3, 27.32], [3.53, 3.71, 27.03], [1.4, 4.99, 26.9], [1.44, 2.28, 25.99], [0.27, 0.39, 25.65], [2.42, 12.73, 25.06], [0.42, 4.01, 25.14], [3.51, 2.18, 24.75], [2.57, 4.65, 24.7], [0.44, 0.37, 23.4], [1.39, 2.81, 23.41], [2.56, 0.98, 22.98], [0.27, 5.02, 23.04], [2.39, 4.6, 22.47], [3.55, 2.72, 22.13], [3.54, 12.72, 21.23], [1.39, 1.26, 21.11], [1.31, 3.63, 20.84], [3.53, 5.01, 20.67], [3.6, 2.11, 19.78], [2.36, 0.23, 19.36], [0.17, 12.57, 18.65], [2.53, 3.89, 19.08], [1.43, 2.06, 18.62], [0.34, 4.44, 18.51], [0.49, 6.56, 29.42], [1.45, 9.03, 29.41], [2.6, 7.22, 29.25], [0.41, 11.4, 29.17], [2.54, 10.81, 28.88], [3.64, 8.97, 28.36], [3.55, 6.36, 27.36], [1.4, 7.68, 27.32], [1.41, 10.09, 27.03], [3.52, 11.37, 26.9], [3.57, 8.67, 25.99], [2.4, 6.77, 25.65], [0.29, 6.34, 25.06], [2.55, 10.4, 25.14], [1.38, 8.56, 24.75], [0.44, 11.03, 24.7], [2.58, 6.75, 23.4], [3.51, 9.18, 23.4], [0.45, 7.36, 22.97], [2.39, 11.39, 23.05], [0.26, 10.98, 22.49], [1.41, 9.09, 22.07], [1.46, 6.34, 21.22], [3.57, 7.65, 21.09], [3.43, 10.03, 20.89], [1.37, 11.43, 20.69], [1.65, 8.49, 19.67], [0.29, 6.63, 19.38], [2.4, 6.15, 18.74], [0.41, 10.25, 19.14], [3.8, 8.43, 18.42], [2.54, 10.8, 18.66]], "relaxed_positions_A": [[2.1, 2.26, 6.87], [4.23, 2.05, 6.58], [4.24, 4.22, 6.92], [2.1, 0.01, 8.63], [2.09, 2.11, 8.87], [4.23, 2.08, 8.75], [4.22, 0.02, 10.67], [2.08, 0.0, 10.76], [2.14, 2.13, 10.94], [4.25, 2.12, 12.59], [-0.01, 12.77, 12.78], [2.12, 4.24, 12.85], [2.12, 2.12, 14.69], [0.0, 2.12, 14.66], [4.25, 4.25, 14.89], [2.13, 12.77, 16.7], [2.09, 2.11, 16.76], [4.15, 2.12, 16.73], [2.1, 6.51, 6.87], [4.23, 6.31, 6.58], [4.24, 8.48, 6.92], [2.1, 4.26, 8.63], [2.09, 6.36, 8.87], [4.23, 6.33, 8.75], [4.22, 4.28, 10.67], [2.08, 4.26, 10.76], [2.14, 6.39, 10.94], [4.26, 6.38, 12.57], [-0.01, 4.26, 12.77], [2.13, 8.51, 12.85], [2.13, 6.38, 14.71], [-0.01, 6.38, 14.63], [4.22, 8.52, 14.89], [2.16, 4.25, 16.63], [2.14, 6.39, 16.78], [4.28, 6.41, 16.72], [2.1, 10.77, 6.87], [4.23, 10.56, 6.58], [4.24, 12.73, 6.92], [2.1, 8.52, 8.63], [2.09, 10.62, 8.87], [4.23, 10.59, 8.75], [4.22, 8.53, 10.67], [2.08, 8.51, 10.76], [2.14, 10.64, 10.94], [4.26, 10.64, 12.57], [0.0, 8.51, 12.77], [2.12, -0.0, 12.84], [2.14, 10.65, 14.68], [0.01, 10.64, 14.61], [4.25, 12.76, 14.9], [2.06, 8.5, 16.65], [2.13, 10.63, 16.74], [4.28, 10.63, 16.71], [2.61, 0.18, 29.49], [3.57, 2.65, 29.48], [0.47, 0.84, 29.32], [2.53, 5.02, 29.23], [0.41, 4.43, 28.94], [1.51, 2.59, 28.43], [1.41, 12.75, 27.42], [3.52, 1.3, 27.38], [3.53, 3.71, 27.09], [1.39, 4.99, 26.96], [1.43, 2.29, 26.06], [0.26, 0.39, 25.71], [2.41, 12.73, 25.13], [0.42, 4.02, 25.2], [3.5, 2.18, 24.82], [2.56, 4.65, 24.76], [0.44, 0.37, 23.46], [1.39, 2.82, 23.45], [2.56, 0.98, 23.03], [0.28, 5.02, 23.09], [2.41, 4.6, 22.51], [3.57, 2.71, 22.15], [3.56, 12.74, 21.29], [1.41, 1.26, 21.15], [1.33, 3.64, 20.88], [3.55, 5.01, 20.71], [3.63, 2.13, 19.79], [2.4, 0.23, 19.41], [0.21, 12.57, 18.69], [2.53, 3.92, 19.1], [1.47, 2.05, 18.64], [0.33, 4.42, 18.54], [0.48, 6.56, 29.49], [1.45, 9.03, 29.48], [2.6, 7.23, 29.32], [0.4, 11.4, 29.23], [2.53, 10.81, 28.94], [3.64, 8.97, 28.43], [3.54, 6.37, 27.42], [1.39, 7.68, 27.38], [1.4, 10.1, 27.09], [3.52, 11.37, 26.96], [3.56, 8.67, 26.06], [2.39, 6.77, 25.71], [0.28, 6.35, 25.13], [2.54, 10.4, 25.2], [1.38, 8.56, 24.82], [0.43, 11.03, 24.76], [2.58, 6.75, 23.46], [3.52, 9.19, 23.44], [0.44, 7.36, 23.03], [2.4, 11.39, 23.1], [0.28, 10.98, 22.53], [1.43, 9.08, 22.1], [1.46, 6.36, 21.28], [3.57, 7.65, 21.14], [3.44, 10.05, 20.93], [1.4, 11.43, 20.72], [1.64, 8.49, 19.69], [0.29, 6.63, 19.43], [2.4, 6.17, 18.76], [0.41, 10.25, 19.19], [3.78, 8.43, 18.48], [2.53, 10.83, 18.66]], "largest_force_eV_per_A": 0.061}, "run_times": ["structure search with the learned potential PET-MAD and D3 (118 atoms): 215 s on 16 vCPUs (AMD EPYC).", "r²SCAN+rVV10 relaxation of a slab in our DFT code, 3 runs (54 to 118 atoms): 57 to 459 s each on 16 vCPUs (AMD EPYC, Intel Xeon).", "r²SCAN+rVV10 single point of a slab in our DFT code, 3 runs (54 to 118 atoms): 42 to 389 s each on 16 vCPUs (AMD EPYC)."]}